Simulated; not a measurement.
{"formula": "Ta2Ni3S8", "space_group": "Pbam", "property": "spin–orbit splittings at the band edges", "method": {"name": "r²SCAN with spin–orbit coupling", "program": "dft", "known_error": "In our tests on 11 semiconductors with no atom heavier than tellurium, r²SCAN's split-off energies were typically 5% under the measured ones (in Carrier and Wei, arXiv:cond-mat/0403409), while its gaps are usually too narrow, and its spin splittings have had only one test against measurement (Sakano et al., arXiv:1205.3005)."}, "notes": ["The bands, and so the gap, were made self-consistent with spin–orbit coupling, with no atom moved.", "The crystal has an inversion, which with time reversal keeps every level twofold, so no band's spins are split.", "Coordinates of k are in the reciprocal axes of the conventional cell."], "values": {"r²SCAN_gap_without_the_coupling_eV": 0.71, "r²SCAN_gap_with_the_coupling_eV": 0.7, "valence_top_at": "zone-boundary point k = (0, 0.5, 0)", "conduction_bottom_at": "zone-boundary point k = (0, 0, 0.5)", "valence_spin_splitting_meV": 0, "valence_spin_splitting_coefficient_α_eV_Å": 0, "conduction_spin_splitting_meV": 0, "conduction_spin_splitting_coefficient_α_eV_Å": 0}, "structure": {"cell": {"a": 10.36, "b": 14.264, "c": 3.327}, "sites": [["Ni", "2a", 0, 0, 0], ["Ni", "4g", 0.1484, 0.2681, 0], ["Ta", "4h", 0.1888, 0.8742, 0.5], ["S", "4g", 0.015, 0.8455, 0], ["S", "4g", 0.2122, -0.0002, 0], ["S", "4h", 0.0788, 0.3604, 0.5], ["S", "4h", 0.2321, 0.7086, 0.5]], "relaxed_in": "r²SCAN", "starting_structure": "a measured one from the Crystallography Open Database"}, "ground_state": {"method": "r²SCAN", "program": "dft", "energy_above_hull_meV_per_atom": 0, "magnetic_order": "none"}, "notes_on_the_results": {"notes": ["Without the coupling, neither edge is a threefold level that lies clear of the other bands, so no split-off energy is given.", "The remaining notes are on the crystal's structure and ground state.", "At its size, the gap in r²SCAN is typically 20 to 40% too narrow, by our tests, and can be under half the real one."]}, "run_times": {"this_property": ["r²SCAN+SOC single point with band energies (26 atoms, 32 k-points, with a search for the band edges over many further k-points): 28 s on 16 vCPUs (AMD EPYC)."]}}